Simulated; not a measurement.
{"formula": "Ni2PdZn4", "space_group": "I4/mmm", "property": "electric field gradients and quadrupole couplings", "method": {"name": "r²SCAN", "program": "our DFT code", "known_error": "In our tests on 74 crystals, 83 quadrupole couplings of various elements lay typically 10% from the measured ones, and within 25% four times in five, though small ones can be far off."}, "notes": ["The gradients are for atoms at rest. Vzz is the tensor's principal value of largest size. A coupling is the size of eQVzz/h, for the isotope's tabulated quadrupole moment Q (Stone, IAEA, INDC(NDS)-0833, 2021).", "The gradient at Pd is what is left of large parts that cancel. In our repeats of gradients over 0.3 × 10²¹ V/m² that passed our other checks, our DFT code's and VASP's sizes differed by over a quarter at 3 of 36 sites of Pd and 12 of 55 of Pt.", "The gradient at Ni is less sure than the known error says. In our repeats of gradients over 0.3 × 10²¹ V/m² that passed our other checks, our DFT code's and VASP's sizes differed by over a quarter at 17 of 48 sites of Ni and 12 of 44 of Ir, against 4% of all others."], "caution": "Some of these results are doubtful; see the notes after them.", "structure": {"cell": {"a": 5.938, "c": 5.458}, "sites": [["Ni", "4c", 0, 0.5, 0], ["Pd", "2a", 0, 0, 0], ["Zn", "8f", 0.25, 0.25, 0.25]], "relaxed_in": "r²SCAN", "starting_structure": "a calculated one from the Alexandria database"}, "values": {"sites": {"Ni": {"Vzz_1e21_V_per_m2": -1.25, "asymmetry": 0.28, "isotope": "61Ni", "quadrupole_coupling_size_MHz": 4.88, "highest_NQR_line_MHz": 2.47}, "Pd": {"Vzz_1e21_V_per_m2": 7.53, "asymmetry": 0.0, "isotope": "105Pd", "quadrupole_coupling_size_MHz": 120, "highest_NQR_line_MHz": 36.0}, "Zn": {"Vzz_1e21_V_per_m2": 6.75, "asymmetry": 0.05, "Vzz_axis": "at 69° to its shortest bond (to Pd)", "isotope": "67Zn", "quadrupole_coupling_size_MHz": 19.9, "highest_NQR_line_MHz": 5.97}}}, "ground_state": {"method": "r²SCAN", "program": "our DFT code", "energy_above_hull_meV_per_atom": 75, "magnetic_order": "none"}, "notes_on_the_results": {"notes": ["Among the atoms of Zn, Vzz lies along 4 different directions.", "At Ni and Pd, a coarser mesh of k-points may change the gradient by up to a quarter, or by 0.04 × 10²¹ V/m² where it is small."]}, "run_times": {"this_property": ["Our DFT code, r²SCAN single point with electric field gradients (7 atoms, 16×16×16 k-mesh): 8 s on 16 vCPUs (AMD EPYC).", "Our DFT code, r²SCAN single point with electric field gradients (7 atoms, 1,944 k-points): 30 s on 4 vCPUs (Intel Xeon).", "Together these used 4.1 vCPU-minutes."]}}